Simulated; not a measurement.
{"formula": "Rb4GeO4", "space_group": "P2_1/c", "property": "refractive index and optical absorption", "method": {"name": "r²SCAN by independent particles, moved to HSE06's gap, without excitons, local fields, phonons or spin–orbit coupling", "program": "dft", "known_error": "In our tests on 54 crystals with direct gaps over 1.2 eV, it missed the refractive index measured below the gap by 3% on average, while Abbe numbers were about a quarter too high, and absorption near the edge was often only half the measured."}, "notes": ["The remaining notes are on the crystal's structure and ground state.", "The gap in r²SCAN is typically 20 to 30% too narrow, by our tests."], "values": {"refractive_index_at_long_wavelengths": 1.65, "electronic_permittivity": 2.74, "refractive_index_at_589_nm": 1.68, "birefringence_at_long_wavelengths": 0.008, "birefringence_at_589_nm": 0.009, "abbe_number": 40, "onset_of_direct_absorption_at_1_per_μm_eV": 4.79, "onset_above_band_gap_eV": 0.59, "onset_of_direct_absorption_at_10_per_μm_eV": 5.55, "direct_absorption_at_589_nm_per_μm": 0, "efficiency_of_an_ideal_solar_cell_0.5_μm_thick_by_direct_absorption_percent": 0.0}, "structure": {"cell": {"a": 11.042, "b": 6.768, "c": 10.847, "beta": 112.43}, "sites": [["Rb", "4e", 0.0698, 0.082, 0.2074], ["Rb", "4e", 0.1545, 0.6167, 0.0735], ["Rb", "4e", 0.3755, 0.6752, 0.8924], ["Rb", "4e", 0.4163, 0.1818, 0.7864], ["Ge", "4e", 0.2389, 0.1252, 0.986], ["O", "4e", 0.0876, 0.2268, 0.9755], ["O", "4e", 0.2105, 0.5086, 0.3365], ["O", "4e", 0.311, 0.5302, 0.6287], ["O", "4e", 0.3485, 0.1739, 0.5004]], "relaxed_in": "r²SCAN", "starting_structure": "a measured one from the Crystallography Open Database"}, "ground_state": {"method": "r²SCAN", "program": "dft", "energy_above_hull_meV_per_atom": 0, "magnetic_order": "none"}, "notes_on_the_results": {"notes": ["Every transition is moved up by 0.95 eV, which makes the least direct gap 4.30 eV, as in HSE06. The band gap in HSE06 is 4.21 eV, and without phonons nothing is absorbed between the two.", "The transition across r²SCAN's least direct gap, at Γ, is weak: its Kane energy 2|p|²/m is 0.08 eV, as a mean over polarisations. That is summed over the 3 transitions within about 0.03 eV of the lowest. The first transition at that point whose mean Kane energy is 1 eV or more lies 0.47 eV higher.", "Direct absorption that is under 1 per μm, but can still matter in a thick piece, begins at the least direct gap of 4.30 eV.", "Some polarisation reaches 1 per μm at 4.77 eV, and at 4.86 eV all of them do, a spread of 0.10 eV. The first polarisation lies at 5° from c and the last nearly perpendicular to the bc plane, 89° apart.", "Up to 11 eV, the mean ε₂, smoothed by 0.1 eV, has a peak of 2.7 at 8.2 eV.", "The onsets share the error of HSE06's gap. In our tests on crystals other than halides to which it gave 4 to 6 eV, HSE06 missed 14 measured band gaps by 0.4 eV on average, nearly always too narrow, and 28 edges of absorption by as much, either way."]}, "run_times": {"this_property": ["HSE06 single point with band energies (36 atoms, 9 k-points, bands at 7 k-points): 38 s on 16 vCPUs (AMD EPYC).", "r²SCAN single point with independent-particle optics (36 atoms, 24 k-points, 12-point k-mesh for the optics, 290 bands, k·p interpolation between the k-points): 38 s on 16 vCPUs (AMD EPYC).", "r²SCAN single point with independent-particle optics (36 atoms, 24 k-points, 1 k-point for the optics, 66 empty bands): 30 s on 16 vCPUs (AMD EPYC).", "Together these used 28 vCPU-minutes."]}}